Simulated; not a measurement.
{"formula": "Ca2PdAg3", "space_group": "Cm", "property": "Bader charges", "method": {"name": "r²SCAN, with Bader's analysis of the density", "program": "our DFT code", "known_error": "In our tests on over 100 crystals, our DFT code's and VASP's mean charges of an element differed by 0.01 e in the median, and by about 0.3 e at most, in perchlorates, where our DFT code's match a calculation with all the electrons."}, "notes": ["Sites are numbered by element in the order of the structure's list, and are given only where an element's atoms differ by 0.05 e or more.", "A Bader charge is not an oxidation state: in a salt it's usually smaller, and in an alloy it also counts how the atoms share the space.", "Our own script averages the atoms' charges, and gives any maximum of the density on a bond between two like atoms of a non-metal or metalloid to those atoms.", "Electrons between the atoms, as in an electride, count as an atom's unless the density has a maximum there."], "structure": {"cell": {"a": 10.528, "b": 4.498, "c": 7.212, "beta": 128.72}, "sites": [["Ca", "2a", 0, 0, 0], ["Ca", "2a", 0.1051, 0, 0.61], ["Pd", "2a", 0.401, 0, 0.6193], ["Ag", "2a", 0.3945, 0, 0.2218], ["Ag", "2a", 0.7112, 0, 0.0122], ["Ag", "2a", 0.7199, 0, 0.4128]], "relaxed_in": "r²SCAN", "starting_structure": "a calculated one from the Alexandria database"}, "values": {"mean_charges_e": {"Ca": 1.4, "Pd": -0.99, "Ag": -0.61}, "charges_of_unlike_sites_e": {"Ag1": -0.59, "Ag2": -0.66, "Ag3": -0.57}, "mean_basin_volumes_Å3": {"Ca": 14.6, "Pd": 26.9, "Ag": 25.7}}, "ground_state": {"method": "r²SCAN", "program": "our DFT code", "energy_above_hull_meV_per_atom": 33, "magnetic_order": "none"}, "run_times": {"this_property": ["Our DFT code, r²SCAN single point with Bader charges (6 atoms, 672 k-points): 51 s on 4 vCPUs (AMD EPYC)."]}}